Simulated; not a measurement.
{"formula": "Ti3IrTe6", "space_group": "R-3", "property": "band gap", "method": {"name": "HSE06, without phonons or spin–orbit coupling", "program": "dft", "known_error": "In our tests HSE06 left no gap in two magnets that are measured to have one of about 1 eV or more."}, "notes": ["The calculation keeps the crystal's symmetry, so it could miss a gap that needs orbitals or charges to order, or atoms to pair."], "caution": "Some of these results are doubtful; see the notes after them.", "structure": {"cell": {"a": 6.669, "c": 19.055}, "sites": [["Ir", "3a", 0, 0, 0], ["Ti", "3b", 0, 0, 0.5], ["Ti", "6c", 0, 0, 0.1651], ["Te", "18f", -0.0001, 0.3386, 0.0787]], "relaxed_in": "r²SCAN", "starting_structure": "a guess, made by putting other elements into a known structure and scaling its cell"}, "values": {"band_gap_eV": 0.0, "sizes_of_the_largest_moments_within_atomic_spheres_μB": {"Ti": 0.83}}, "ground_state": {"method": "r²SCAN", "program": "dft", "energy_above_hull_meV_per_atom": 118, "band_gap_eV": 0.0, "band_gap_with_spin_orbit_eV": 0.0, "magnetic_order": "antiferromagnetic"}, "notes_on_the_results": {"notes": ["HSE06's state is the lower of two that were found with the d or f orbitals filled differently, by 20 meV per atom.", "The remaining notes are on the crystal's structure and ground state.", "DFT often gives a metal weak moments that the real one lacks, so this one's may not be real."]}, "run_times": {"this_property": ["HSE06 single point with band energies (20 atoms, 32 k-points, bands at 4 k-points, spin-polarised): 19 min on 32 vCPUs (AMD EPYC).", "PBEsol+U single point (20 atoms, 16 k-points, spin-polarised): 24 s on 4 vCPUs (AMD EPYC).", "PBEsol+U single point (20 atoms, 16 k-points, spin-polarised): 9.1 min on 16 vCPUs (AMD EPYC).", "PBEsol+U search for the lowest filling of the orbitals (20 atoms, 16 k-points, spin-polarised, light settings): 9.1 min on 16 vCPUs (AMD EPYC).", "PBEsol+U single point, 6 runs (20 atoms, 16 k-points, spin-polarised): 26 s to 4.5 min each on 4 vCPUs (AMD EPYC), summing to 9.6 min.", "HSE06 single point with band energies (20 atoms, 32 k-points, bands at 4 k-points, spin-polarised): 4.6 min on 32 vCPUs (AMD EPYC).", "Together these used 18 vCPU-hours."]}}